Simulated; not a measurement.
{"formula": "AgCoS2", "space_group": "R3m", "property": "band gap", "method": {"name": "HSE06, without phonons or spin–orbit coupling, but for the values that name the coupling", "program": "dft", "known_error": "In our tests on eight compounds of Cr, Fe, Co or Ni without moments, HSE06's gap was always wider than the measured one, by 0.5 to 2.3 eV, about as much as it lay above plain r²SCAN's."}, "notes": ["If this gap lies between the filled and the empty d levels of Co, HSE06 may overstate it, since in pyrite it sets such levels over 1 eV farther apart than GW does (Zhang and Jiang, 2021, Front. Chem. 9, 747972).", "HSE06's band edges were sought on its k-mesh, at points where the ground state's bands lie at or near their edges, and where its own levels pointed to a narrower gap. So a place that symmetry doesn't fix is usually taken from those bands, and is only rough.", "Coordinates of k are in the reciprocal axes of the conventional cell."], "structure": {"cell": {"a": 3.365, "c": 20.04}, "sites": [["Ag", "3a", 0, 0, 0], ["Co", "3a", 0, 0, 0.156], ["S", "3a", 0, 0, 0.4295], ["S", "3a", 0, 0, 0.8791]], "relaxed_in": "r²SCAN", "starting_structure": "a calculated one from the Alexandria database"}, "values": {"band_gap_eV": 1.42, "gap_type": "indirect", "valence_top_at": "Γ", "conduction_bottom_at": "near k = (0.29, 0, 0.86)", "least_direct_gap_eV": 2.12, "least_direct_gap_at": "near k = (0.27, 0, 0.75)", "band_gap_with_spin_orbit_eV": 1.39}, "ground_state": {"method": "r²SCAN", "program": "dft", "energy_above_hull_meV_per_atom": 45, "band_gap_eV": 0.75, "magnetic_order": "none"}, "notes_on_the_results": {"notes": ["The gap with spin–orbit coupling is HSE06's, less the 0.03 eV that the coupling takes from the gap in r²SCAN on this structure.", "The remaining notes are on the crystal's structure and ground state.", "The crystal lies 45 meV per atom above another structure of this formula, one from OQMD in space group R-3m."]}, "run_times": {"this_property": ["HSE06 single point with band energies (4 atoms, 256 k-points, bands at 5 k-points): 18 s on 16 vCPUs (AMD EPYC).", "r²SCAN+SOC single point with band energies (4 atoms, 256 k-points, with a search for the band edges over many further k-points): 17 s on 4 vCPUs (AMD EPYC).", "Together these used 5.9 vCPU-minutes.", "Of these, the runs added for a study of the band edges with spin–orbit coupling (methods run: r²SCAN+SOC) used 68 vCPU-seconds.", "A calculation may also rest on runs that weren't added for it."]}}